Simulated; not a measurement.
{"formula": "Y2SbO2", "space_group": "I4/mmm", "property": "Mössbauer parameters", "of": {"nucleus": "121Sb"}, "method": {"name": "r²SCAN", "program": "dft", "known_error": "In our tests its isomer shifts missed 16 measured ones by 0.5 mm/s on average, and its quadrupole couplings missed 83 measured ones of various elements, three of them Sb's, by 10% in the median."}, "notes": ["The parameters are for atoms at rest. Velocities are for the γ ray of 37.13 keV. The coupling is eQVzz, for the ground level's tabulated quadrupole moment Q of −543 mb (Stone, IAEA, INDC(NDS)-0833, 2021).", "The isomer shift is against InSb, from the density at the nucleus by a straight line that is fitted to the measured shifts of 16 sites. In our tests that line put InSb itself at +0.47 mm/s, and not at zero. How well it ranks similar crystals hasn't been tested.", "Spin–orbit coupling is left out, which can move the gradients at and beside Sb. In our tests it moved some heavy elements' by next to nothing, and Bi's in Bi₂Se₃ by over half."], "values": {"sites": {"Sb": {"isomer_shift_mm_per_s": -0.49, "quadrupole_coupling_mm_per_s": 16.39, "Vzz_1e21_V_per_m2": -37.4, "asymmetry": 0, "Vzz_axis": "along c"}}}, "structure": {"cell": {"a": 3.841, "c": 13.294}, "sites": [["Y", "4e", 0, 0, 0.3336], ["Sb", "2a", 0, 0, 0], ["O", "4d", 0, 0.5, 0.25]], "relaxed_in": "r²SCAN", "starting_structure": "a calculated one from the Alexandria database"}, "ground_state": {"method": "r²SCAN", "program": "dft", "energy_above_hull_meV_per_atom": 0, "magnetic_order": "none"}, "notes_on_the_results": {"notes": ["By Löwdin's projections, Sb's valence shell holds 1.70 s and 3.85 p electrons, of which the p orbital along the axis of Vzz holds 1.50 electrons, and the two across it 1.18 each on average. These counts move charge from anions to cations, so they compare only between sites with like neighbours, and to about 0.03 electron. In our tests such counts followed large changes of a gradient, but not always those of about 10%. In a few test crystals an s electron was worth about −19 mm/s of shift, and a p electron +1."]}, "run_times": {"this_property": ["r²SCAN single point with electric field gradients, 2 runs (5 atoms): 15 s (1,944 k-points) and 25 s (3,969 k-points) on 4 vCPUs (AMD EPYC).", "r²SCAN single point (5 atoms, 972 k-points): 9 s on 4 vCPUs (AMD EPYC).", "Together these used 3.3 vCPU-minutes."]}}